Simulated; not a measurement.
{"formula": "FePoBr6", "space_group": "P-1", "property": "magnetic ground state among collinear orders", "method": {"name": "r²SCAN+U+rVV10 (U = 2.5 eV on Fe)", "program": "dft", "known_error": "On oxides and halides with a U in our tests, it told rightly whether a magnet has a net moment or is an antiferromagnet in 158 of 184, missed measured ordered moments by 0.3 μB on average, and gave an order to 10 of 11 that really have none."}, "notes": ["The moments are spins alone, and a site's is that within a sphere whose radius is about 0.4 of its atom's shortest bond.", "A label such as Br2 counts that element's sites, in the structure's order.", "The values with spin–orbit coupling rest on a further run, with no atom moved and the spins started along c. All the others leave it out.", "The crystal's structure is within 0.1 Å of space group C2/m.", "Nearly all the compounds of Po from which the hull is built are copies of like elements' compounds, so a missing competing phase is likelier than usual.", "Without spin–orbit coupling, the gap in r²SCAN+U+rVV10 of a compound of Pb, Bi or Po can be far wider than the real one, as it is in PbTe and Bi₂Te₃.", "With spin–orbit coupling a gap in r²SCAN+U+rVV10 is usually too narrow, so it needn't be nearer the real one than the gap without.", "With a U, an order of the d orbitals can distort a crystal far more than it really does."], "caution": "Some of these results are doubtful; see the notes after them.", "structure": {"cell": {"a": 6.647, "b": 6.65, "c": 6.681, "alpha": 89.78, "beta": 88.95, "gamma": 60.04}, "sites": [["Fe", "1a", 0, 0, 0], ["Po", "1b", 0, 0, 0.5], ["Br", "2i", 0.0003, 0.3226, 0.2367], ["Br", "2i", 0.3224, 0.6785, 0.2309], ["Br", "2i", 0.3223, 0.9995, 0.759]], "relaxed_in": "r²SCAN+U+rVV10 (U = 2.5 eV on Fe)", "starting_structure": "a guess, made by putting other elements into another crystal's structure, with its cell estimated from like compounds, by learned potentials and a fit to DFT's volumes"}, "values": {"magnetic_order": "antiferromagnetic", "kind_of_order_is_decided_in_this_method": true, "net_moment_μB_per_formula_unit": 0.0, "site_moments_μB": {"Fe": [3.65, -3.65], "Br2": [0.03, -0.03], "Br3": [0.03, -0.03]}, "with_spin_orbit": {"sizes_of_spin_moments_μB": {"Fe": 3.65}}, "without_it_on_the_same_k_points": {"sizes_of_spin_moments_μB": {"Fe": 3.65}}, "list_of_orders": [{"order": "the ground state's order (spins opposed in 2/3 of the Fe–Fe pairs at 6.65 Å and none at 6.68 Å)", "energy_meV_per_magnetic_atom": -0.7}, {"order": "spins opposed in none of the Fe–Fe pairs at 6.65 Å and all at 6.68 Å", "energy_meV_per_magnetic_atom": -0.7}, {"order": "spins opposed in 2/3 of the Fe–Fe pairs at 6.65 Å and all at 6.68 Å", "energy_meV_per_magnetic_atom": -0.5}, {"order": "parallel spins", "energy_meV_per_magnetic_atom": 0}]}, "ground_state": {"method": "r²SCAN+U+rVV10", "program": "dft", "energy_above_hull_meV_per_atom": 39}, "notes_on_the_results": {"notes": ["By their coarse meshes of k-points, the list's energies can be several meV off.", "The lowest orders that were compared lie within 1 meV per magnetic atom of each other, so in this method the crystal would order only below about 10 K, if at all, unless other pairs of spins couple more strongly.", "The crystal's relaxation began in space group C2/m with 8 atoms in the primitive cell, and didn't keep that symmetry.", "Spins are opposed in 2/3 of the Fe–Fe pairs at 6.65 Å and in none at 6.68 Å. The spins form alternating (110) layers, 5.8 Å apart. With its spins parallel, the net moment is 4.00 μB per formula unit, which counts the spin outside the spheres too.", "This is the lowest state found from nine collinear starts. The list's distances and energies, per Fe, are from rougher runs with fewer k-points, on the structure relaxed from parallel spins. With the two compared states relaxed and with the full k-points, this state lies 0.5 meV per Fe below parallel spins. The list leaves out the state without moments, which lies at +2139.", "The electrons with a U may settle in several states, and this is the lowest that a search found in this cell. The orbitals with a U have less symmetry than the starting structure, and the atoms were free to follow."]}}